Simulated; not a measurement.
{"formula": "Sr3CoTaO7", "space_group": "Aea2", "property": "refractive index and optical absorption", "method": {"name": "r²SCAN+U by independent particles, moved to HSE06's gap, without excitons, local fields, phonons or spin–orbit coupling", "program": "dft", "known_error": "We have no test on magnets, and in our tests on 54 other crystals with direct gaps over 1.2 eV, it missed the refractive index measured below the gap by 3% on average."}, "notes": ["In a magnet one shift for all transitions is crude, and those within an ion's own shell, which colour many such crystals, are missing.", "The onsets share the error of HSE06's gap. In our tests on 44 magnetic insulators of 3d metals, HSE06 missed the measured gap, mostly an edge of absorption, by 0.7 eV on average, and was usually too wide.", "Coordinates of k are in the reciprocal axes of the conventional cell.", "The remaining notes are on the crystal's structure and ground state.", "In our tests on oxides, the gap in r²SCAN with a U missed measured ones by 0.5 eV on average, and was about as often too wide as too narrow.", "r²SCAN+U can choose the wrong magnetic order, or give one to a crystal that really has none."], "caution": "Some of these results are doubtful; see the notes after them.", "values": {"refractive_index_at_long_wavelengths": 2.05, "electronic_permittivity": 4.22, "refractive_index_at_589_nm": 2.13, "refractive_index_at_589_nm_by_polarisation": {"along a": 2.16, "along b": 2.16, "along c": 2.07}, "birefringence_at_long_wavelengths": 0.056, "birefringence_at_589_nm": 0.092, "abbe_number": null, "onset_of_direct_absorption_at_1_per_μm_eV": 3.0, "onset_above_band_gap_eV": 0.54, "onset_of_direct_absorption_at_10_per_μm_eV": 3.79, "direct_absorption_at_589_nm_per_μm": 0, "efficiency_of_an_ideal_solar_cell_0.5_μm_thick_by_direct_absorption_percent": 3.3}, "structure": {"cell": {"a": 5.49, "b": 5.489, "c": 21.508}, "sites": [["Sr", "4a", 0, 0, 0], ["Sr", "4a", 0, 0, 0.1639], ["Sr", "4a", 0, 0, 0.3747], ["Co", "4a", 0, 0, 0.5764], ["Ta", "4a", 0, 0, 0.7766], ["O", "4a", 0, 0, 0.4832], ["O", "4a", 0, 0, 0.6884], ["O", "4a", 0, 0, 0.8723], ["O", "8b", 0.1975, 0.1976, 0.2797], ["O", "8b", 0.2379, 0.2398, 0.5849]], "relaxed_in": "r²SCAN+U (U = 2.3 eV on Co)", "starting_structure": "a calculated one from the Materials Project"}, "ground_state": {"method": "r²SCAN+U", "program": "dft", "energy_above_hull_meV_per_atom": 26, "magnetic_order": "antiferromagnetic", "kind_of_order_is_decided_in_this_method": false}, "notes_on_the_results": {"notes": ["Every transition is moved up by 1.28 eV, which makes the least direct gap 2.95 eV, as in HSE06. The band gap in HSE06 is 2.47 eV, and without phonons nothing is absorbed between the two.", "The transition across r²SCAN+U's least direct gap, at the zone-boundary point k = (0.5, 0, 1), is forbidden or nearly so: its Kane energy 2|p|²/m is under 0.01 eV. No transition at that point up to 3.0 eV higher has a mean Kane energy of 1 eV.", "Some polarisation reaches 1 per μm at 2.99 eV, and at 3.75 eV all of them do, a spread of 0.75 eV. By axis, it is first reached at 2.99 eV along a, 2.99 eV along b and 3.75 eV along c. In between, the strongest absorption falls back to 1.4 per μm, at 3.60 eV.", "Up to 10 eV, the mean ε₂, smoothed by 0.1 eV, has 5 peaks, of which the lowest in energy and the most prominent are 0.39 at 3.2 eV, 2.6 at 4.1 eV, 4.3 at 6.9 eV and 3.8 at 8.3 eV.", "The mean index rises by 0.0676 from 656 to 486 nm, for an Abbe number of 16.7, which doesn't count, since with phonons the crystal would absorb some of that light across its indirect gap.", "Sunlight (AM1.5G) offers 6.6 mA/cm² above the band gap of 2.47 eV, of which a film 500 nm thick on a mirror, with no reflection at its front, absorbs 1.7 by direct transitions. With only the radiative loss of a perfect absorber with that gap, a film's efficiency would be 3.3%. With so indirect a gap a real film also absorbs with a phonon's help, as silicon does, and could be far more efficient.", "The remaining notes are on the crystal's structure and ground state.", "The crystal's relaxation began in space group C2 with 24 atoms in the primitive cell, and ended within 0.03 Å of the higher symmetry of space group Aea2."]}, "run_times": {"this_property": ["HSE06 single point with band energies (24 atoms, 36 k-points, bands at 5 k-points, spin-polarised): 2.7 min on 16 vCPUs (Intel Xeon).", "r²SCAN+U single point with independent-particle optics (24 atoms, 162 k-points, 223 bands, k·p interpolation between the k-points, spin-polarised): 6.0 min on 16 vCPUs (Intel Xeon).", "r²SCAN+U single point with independent-particle optics (24 atoms, 162 k-points, 1 k-point for the optics, 84 empty bands, spin-polarised): 3.6 min on 16 vCPUs (Intel Xeon).", "Together these used 3.3 vCPU-hours."]}}